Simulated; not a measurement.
{"property": "charge levels of a point defect", "host": "wurtzite GaN", "formula": "GaN", "space_group": "P6_3mc", "defect": "O on a site of N", "symbol": "O_N", "method": "The defects' values and the gaps are calculated by DFT, and not measured. The main ones are the hybrid HSE06's, with r²SCAN's beside them where those were obtained. The program is the DFT code, a plane-wave PAW code, at 420 eV, with one mean-value k-point in each supercell. In every functional the cell is held at r²SCAN's lattice, and the host's sites and the distances between them are r²SCAN's. At each charge r²SCAN relaxed many starts in the small cell (sites, bonds made or broken, spins and random moves), and the best of those in the main cell. HSE06 then relaxed the best few at the charges that might be stable, with further starts where a carrier might settle on one atom. Charged cells have Kumagai and Oba's correction (Phys. Rev. B 89, 195205), by our own code, with the static permittivity. Band edges are the perfect crystal's in the same functional, a hybrid's from a coarse mesh plus r²SCAN's change to a fine one, and they aren't shifted to the measured gap. As a check of the size, r²SCAN's lowest structures were relaxed again in the large cell. There is no spin–orbit coupling, dispersion term or vibrational energy. Each run's spin is collinear and fixed. Open shells with no net spin were tried only on dangling bonds in a covalent crystal, or where some moments had turned over by themselves. Holes on separate anions were mostly tried only with parallel spins, so their net spin is undecided.", "known_error": "Against 60 measured levels of pairs, most of them in Si and none a deep one in an oxide, this method's HSE06 missed by 0.09 eV on average and by at most 0.42, so close levels or spins may be in the wrong order, and 14 of the 60 came out metastable or at or beyond a band's edge. Against 18 measured binding energies HSE06 missed by 0.21 eV on average and by at most 0.74, nearly always binding too strongly. Other functionals' values weren't checked against measurements. Levels in wide-gap oxides and nitrides are probably less sure, since they move with the share of exact exchange. The large cell moved about 95% of r²SCAN's levels and bindings by 0.09 eV or less, though it tends to move a layered host's further. Searching 61 defects again, with three times the random moves, found a lower state in HSE06 for 5 of them, by 0.2 to 0.5 eV, and at 7 of 183 stable charges.", "definitions": "Each charge has the lowest sites, shape and spin that were found for it, so a level may join states on unlike sites. Levels are thermodynamic. Stable charges, structures and unlabelled values are HSE06's. A level at or just beyond an edge is of a localised state, and may lie inside the real gap, above all where HSE06's is too narrow. Another functional's values are for the same charges, from its own valence band, and may lie outside its own gap. They're left out where no such state was obtained in it, or its lowest isn't counted. A state isn't counted if a carrier has over 30% of its weight spread on the far half of the atoms, so shallow, hydrogen-like levels are missing, and such a donor or acceptor shows as charged across the gap. Nor is one in which the host breaks down at an extreme charge, by joining its anions with more holes than the parts bring or by further atoms leaving their sites, though most that have a milder charge's shape do count, as do most pairs with v_O at +2. Such states weren't searched in full. A state's energy is its cell's less the perfect cell's, with its electrons exchanged at the valence band's top and no reservoir for its atoms. Its nearest atoms are in Å from its middle. An atom's moment is the spin in its share of the cell, which can be a neighbour's dangling bond's. A small v is a vacancy.", "notes_with_values_in_HSE06_unless_they_name_another_method": [], "band_gap_eV": {"HSE06": 3.2, "r2SCAN": 2.35}, "stable_charges_in_HSE06": [1], "charge_transition_levels": [], "states": [{"method": "HSE06", "charge": 1, "stable_for_fermi_levels_eV": [0.0, 3.2], "net_spin_μB": 0, "structure": "One O lies on a 4-fold site of N, with 4 Ga at 2.03 to 2.04 Å.", "energy_eV": {"HSE06": -184.898}, "of_which_Kumagai_Oba_correction_eV": 0.168, "nearest_atoms": ["O 0.00 0.00 0.00", "Ga -1.66 0.96 0.66", "Ga 0.00 -1.92 0.66", "Ga 1.66 0.96 0.67", "Ga 0.00 0.00 -2.04"]}], "search": {"charges_tried": [-1, 0, 1, 2, 3], "r2SCAN_relaxations_in_the_small_cell": 292, "r2SCAN_relaxations_in_the_main_cell": 10, "HSE06_relaxations": 1}, "host_crystal": {"lattice": "relaxed in r²SCAN", "primitive_cell_Å": ["3.1830 0.0000 0.0000", "-1.5915 2.7566 0.0000", "0.0000 0.0000 5.1833"], "atoms_Å": ["Ga 0.0000 1.8377 0.0001", "Ga 1.5915 0.9189 2.5917", "N 0.0000 1.8377 1.9530", "N 1.5915 0.9189 4.5447"], "static_permittivity_in_r2SCAN_xx_yy_zz": [9.6, 9.6, 10.6], "supercells": {"small": {"atoms": 72, "nearest_image_Å": 9.9}, "main": {"atoms": 156, "nearest_image_Å": 12.6, "matrix": [[3, -1, 1], [-2, -3, 2], [1, -2, -2]], "k_point": [0.23, 0.27, 0.25]}, "large": {"atoms": 312, "nearest_image_Å": 16.4}}}, "run_times": ["search of many r²SCAN relaxations, four at a time, in the small cell, 5 runs (72 atoms): 588 to 1,209 s each on 16 vCPUs (AMD EPYC).", "r²SCAN relaxation, in the main cell, 11 runs: 49 to 184 s each on 8 vCPUs (AMD EPYC).", "HSE06 band edges, in the primitive cell (4 atoms): 11 s on 32 vCPUs (AMD EPYC).", "r²SCAN band edges, in the primitive cell, 2 runs (4 atoms): 6 to 9 s each on 32 vCPUs (AMD EPYC).", "HSE06 relaxation, in the main cell, 2 runs: 6 s each on one H100.", "r²SCAN relaxation, in the large cell: 58 s on 32 vCPUs (AMD EPYC).", "r²SCAN relaxation, in the large cell: 5 s on one H100."]}